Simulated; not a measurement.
{"formula": "Y3Ga5O12", "space_group": "Ia-3d", "property": "point defect", "of": {"defect": "Sm on Y's site"}, "method": {"name": "r²SCAN supercell at one k-point, searched from several starting structures in PBEsol, corrected for its size, and set against HSE06's band edges, with the 4f electrons of Sm held in the core, as many as Sm³⁺ has", "program": "VASP 6.6.1, with our DFT code for the band edges and the permittivity, and pydefect 0.10.1 for the correction", "known_error": "This sort of defect wasn't checked systematically, but donors' levels deeper than 0.1 eV were 0.4 eV from measured ones on average, and anion vacancies' 0.6 eV; any level at which the 4f shell of Sm gains or loses an electron is missing, and so is any charge that needs one; formation energies were 0.5 eV off for Schottky and Frenkel pairs, nearly all in halides, and a like calculation of neutral oxygen vacancies was 0.8 eV off."}, "notes": ["The 4f electrons of Sm are held in the core, so any band edge, level or trapping that they would bring is left out.", "O₂ is taken as no richer than at 1000 K and 1 bar, and all else is at 0 K.", "An electron that might trap itself beside it wasn't sought. Only the nearest neighbours are listed, so longer bonds may be left out. HSE06 often makes so wide a gap too narrow, by a few tenths of an eV or, in the widest, by over 2 eV, so levels may lie further from one edge or both than is given, and one just inside the true gap may be missed. The edges' error also passes into the formation energies of charged states, and of those with a shallow or localised carrier.", "The remaining notes are on the crystal's structure and ground state.", "The gap in r²SCAN is typically 20 to 30% too narrow, by our tests."], "caution": "Some of these results are doubtful; see the notes after them.", "structure": {"cell": {"a": 12.282}, "sites": [["Y", "24c", 0.125, 0, 0.25], ["Ga", "16a", 0, 0, 0], ["Ga", "24d", 0.375, 0, 0.25], ["O", "96h", 0.0276, 0.0552, 0.6499]], "relaxed_in": "r²SCAN", "starting_structure": "a measured one from the Crystallography Open Database"}, "values": {"host_band_gap_eV": 5.35, "stable_charges": [0], "transition_levels": [], "formation_energy_with_fermi_level_at_valence_band_top_eV": {"0": 0.1}, "formation_energy_with_fermi_level_in_mid_gap_eV": 0.1, "growth_for_these_energies": {"favours_the_defect": "most", "chemical_potentials_from_elements_at_0_K_eV": {"Sm": -8.23, "Y": -8.46}, "in_equilibrium_with": ["solid Sm₃Ga₅O₁₂ from the Materials Project"]}}, "ground_state": {"method": "r²SCAN", "program": "our DFT code", "energy_above_hull_meV_per_atom": 0, "magnetic_order": "none"}, "notes_on_the_results": {"notes": ["Charges from +2 to −2 were calculated, in a supercell of 80 atoms whose images lie 10.6 Å apart. There, at one mean-value k-point, away from Γ, VASP relaxed 14 defect structures with PBEsol, and then, with r²SCAN, the best at each charge that the defect held. A relaxation stops, often at its first step in the second functional, once it is predicted to gain under 4 meV more in the first or 8 meV in the second, and that gain is counted. One that runs out of steps may have up to 50 meV left. The size correction (after Kumagai and Oba) uses a static permittivity of 12.5.", "Aligned by the mean electrostatic potential, HSE06's valence-band top lies 0.77 eV below r²SCAN's, and its conduction-band bottom 0.32 eV above r²SCAN's, whose gap is 4.25 eV with the supercell's settings. Unless it is said below, a deep level stays put while those edges move, so its depth changes by that edge's shift.", "At a charge of 0, it has 8 O at 2.38 to 2.46 Å, where Y had 8 O at 2.34 to 2.44 Å. At a charge of +1 the defect has the localised hole. It is shared by two O, which close from 2.93 to 2.47 Å and hold 43% and 38% of its orbital.", "The following capture's numbers are only for information, and aren't settled, since the energy of one of its two charges isn't. At a charge of +1 the defect can capture an electron from the conduction-band bottom, which frees 4.70 eV. The atoms then move, by 2.5 amu^½ Å in mass-weighted distance, and give 1.34 eV to phonons, so the emission peaks at 3.36 eV. Of that relaxation, 0.35 eV is the correction for the cell's size, mostly for the ions' polarisation beyond it. The motion and its forces are only those within the cell. By the forces that set off that motion, the phonons' mean energy is 52 meV, and so the Huang–Rhys factor is 26. That makes the band 0.62 eV wide at half its height in the cold, and 0.71 eV at 300 K. The two states' parabolas cross 2.1 eV up, which is the classical barrier to capture without light. Any error in HSE06's gap passes into these energies.", "A hole traps itself beside it by 0.65 eV, and in the perfect crystal by 0.60 eV, so the defect hardly binds it, and the energy and levels at a charge of +1 aren't counted.", "These numbers aren't settled, and are only for information. With the Fermi level at the valence-band top, the formation energy came out at 0.91 eV at a charge of +2 and −0.55 eV at +1. A localised carrier's energy is from an orbital of the distorted cell without it, and moves with its band edge from r²SCAN to HSE06. Counted from the valence-band top, the runs put the level (+1/0) at 0.65 eV."]}, "run_times": {"this_property": ["Our DFT code, r²SCAN single point (80 atoms, 3×3×3 k-mesh): 10 s on 16 vCPUs (AMD EPYC).", "Our DFT code, HSE06 single point (80 atoms, 2×2×2 k-mesh): 2.6 min on 32 vCPUs (AMD EPYC).", "Our DFT code, r²SCAN single point with band energies (80 atoms, 3×3×3 k-mesh, bands at 4 k-points): 16 s on 16 vCPUs (AMD EPYC).", "Our DFT code, r²SCAN DFPT Γ-point phonons, permittivity and Born charges with their ground state (80 atoms, 3×3×3 k-mesh, further k-points of its own for the field's response): 7.0 min on 16 vCPUs (AMD EPYC).", "pydefect, finite-size charge corrections, 19 runs: 2 to 3 s each on 4 vCPUs, summing to 40 s.", "Its runs, timed or not, include those on the perfect crystal, and any on an element, but not those behind its hull of competing phases."]}}